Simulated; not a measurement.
{"formula": "AgAsTeO6", "space_group": "P-31c", "property": "point defect", "of": {"defect": "Fe on Te's site"}, "method": {"name": "r²SCAN supercell at one k-point, searched from several starting structures in PBEsol, relaxed in VASP, given its energies by single points in our DFT code, corrected for its size, and set against HSE06's band edges", "program": "VASP 6.6.1 for the supercells' structures, with our DFT code for their energies, our DFT code for the band edges and the permittivity, and pydefect 0.10.1 for the correction", "known_error": "Twenty-nine levels of Ti to Cu, nearly all in tetrahedral semiconductors, were 0.2 eV from measured ones on average, but both in gaps of over 3.5 eV were 0.8 too high; formation energies were 0.5 eV off for Schottky and Frenkel pairs, nearly all in halides, and a like calculation of neutral oxygen vacancies was 0.8 eV off. All those tests but the oxygen vacancies' had VASP's energies for the supercells, and not our DFT code's. The cells weren't relaxed again in our DFT code, which would usually change the energies only slightly."}, "notes": ["Charges from 0 to −4 were calculated, in a supercell of 72 atoms whose images lie 10.0 Å apart. There, at one mean-value k-point, away from Γ, VASP relaxed 23 defect structures with PBEsol, and then, with r²SCAN, the best at each charge that the defect held. A relaxation stops, often at its first step in the second functional, once it is predicted to gain under 4 meV more in the first or 8 meV in the second, and that gain is counted. One that runs out of steps may have up to 50 meV left. The size correction (after Kumagai and Oba) uses a static permittivity of 6.1 to 10.9 by axis.", "Only the nearest neighbours are listed, so longer bonds may be left out.", "The remaining notes are on the crystal's structure and ground state.", "r²SCAN puts Cu's and Ag's filled d levels too high, so such a compound's gap is typically 0.8 to 1.5 eV too narrow, and can close."], "caution": "Some of these results are doubtful; see the notes after them.", "structure": {"cell": {"a": 5.023, "c": 10.606}, "sites": [["Ag", "2b", 0, 0, 0], ["As", "2c", "1/3", "2/3", 0.25], ["Te", "2d", "2/3", "1/3", 0.25], ["O", "12i", 0.0135, 0.3848, 0.1504]], "relaxed_in": "r²SCAN", "starting_structure": "a calculated one from the Alexandria database"}, "values": {"host_band_gap_eV": 2.11, "stable_charges": [0, -1], "further_charges_may_be_stable": true, "transition_levels": [{"charges": "0/-1", "above_valence_band_eV": 0.09, "below_conduction_band_eV": 2.02}], "formation_energy_with_fermi_level_at_valence_band_top_eV": {"0": 2.54, "-1": 2.63, "-2": 4.98}, "formation_energy_with_fermi_level_in_mid_gap_eV": 1.58, "growth_for_these_energies": {"chemical_potentials_from_elements_at_0_K_eV": {"Fe": -3.29, "Te": -1.69}, "in_equilibrium_with": ["solid AgAsO₃ from the Materials Project", "solid Ag₃AsO₄ from the Materials Project", "solid As₂Te₃O₁₁ from the Materials Project", "solid Fe₂TeO₆ from the Materials Project"]}, "unpaired_electrons": {"0": null, "-1": 3}}, "ground_state": {"method": "r²SCAN", "program": "our DFT code", "energy_above_hull_meV_per_atom": 0, "magnetic_order": "none"}, "notes_on_the_results": {"notes": ["Aligned by the mean electrostatic potential, HSE06's valence-band top lies 0.94 eV below r²SCAN's, and its conduction-band bottom 0.41 eV above r²SCAN's, whose gap is 0.76 eV with the supercell's settings. These values leave out spin–orbit coupling, which narrows the ground state's gap by 0.05 eV. Unless it is said below, a deep level stays put while those edges move, so its depth changes by that edge's shift.", "The formation energies and levels are from single points in our DFT code with r²SCAN, at the same k-point, on the structures that VASP relaxed: the perfect cell's and the defect's at charges of 0, −1, −2 and −4. The elements' energies are our DFT code's too, as the chemical potentials are. The structures, the spins and the orbitals that decide which states count are VASP's. So are r²SCAN's own gap and band edges above. Any other structure's energy is VASP's, plus the two codes' difference at the nearest of those charges.", "At a charge of 0 the hole has a wide orbital made of the band's own states, so that hole's energy is counted from the valence-band top, and moves with it from r²SCAN to HSE06.", "At a charge of −1, with three unpaired electrons and 87% of the atoms' spin on one Fe, it has 6 O at 1.87 Å, where Te had 6 O at 1.94 Å. At a charge of 0, with four unpaired electrons and 63% of the atoms' spin on one Fe, it has 6 O at 1.86 Å, where Te had 6 O at 1.94 Å.", "By these energies the crystal can't form from O₂ at 1000 K and 1 bar (−1.10 eV for O), so the growth that needs the least of that gas is taken, whether or not it is the best.", "Where Fe has a partly filled d or f shell, its levels are less sure, since r²SCAN misplaces such a shell. The spin isn't settled, since with two unpaired electrons the charge of 0 lies only about 0.01 eV higher than with four. At a charge of −2 a state with four unpaired electrons lay lowest in PBEsol, but had some of its charge in a band. So the one that was kept, with two unpaired electrons, may be an excited state, and that charge more stable than it seems. No run was made at a positive charge, since the search stops where PBEsol shows no level of the defect's own for more holes, so such a state isn't ruled out.", "With the Fermi level at the valence-band top, the formation energy is 12.70 eV at a charge of −4. By these runs that charge is never stable, and in a larger cell the defect may not keep it."]}, "run_times": {"this_property": ["Our DFT code, r²SCAN single point (18 atoms, 48 k-points): 11 s on 4 vCPUs (Intel Xeon).", "Our DFT code, HSE06 single point with band energies (18 atoms, 75 k-points, bands at 3 k-points): 97 s on 16 vCPUs (Intel Xeon).", "Our DFT code, r²SCAN single point with band energies (18 atoms, 108 k-points, bands at 4 k-points): 17 s on 4 vCPUs (Intel Xeon).", "Our DFT code, r²SCAN DFPT Γ-point phonons, permittivity and Born charges with their ground state (18 atoms, 108 k-points, further k-points of its own for the field's response): 1.8 min on 16 vCPUs (Intel Xeon).", "pydefect, finite-size charge corrections, 24 runs: 1 to 3 s each on 4 vCPUs, summing to 48 s.", "Our DFT code, r²SCAN single point, 5 runs (72 atoms, 1 k-point): from 53 s to 2.0 min (spin-polarised) on 4 vCPUs (Intel Xeon), summing to 6.4 min.", "Its runs, timed or not, include those on the perfect crystal, and any on an element, but not those behind its hull of competing phases."]}}